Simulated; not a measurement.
{"formula": "Ba2Ga3Ge5", "space_group": "P-4m2", "property": "electric field gradients and quadrupole couplings", "method": {"name": "r²SCAN", "program": "dft", "known_error": "In our tests on 74 crystals, 83 quadrupole couplings of various elements lay typically 10% from the measured ones, and within 25% four times in five, though small ones can be far off."}, "notes": ["The gradients are for atoms at rest. Vzz is the tensor's principal value of largest size. A coupling is the size of eQVzz/h, for the isotope's tabulated quadrupole moment Q (Stone, IAEA, INDC(NDS)-0833, 2021). A site's number counts its element's sites in the structure's order."], "caution": "Some of these results are doubtful; see the notes after them.", "values": {"sites": {"Ba": {"Vzz_1e21_V_per_m2": -1.25, "asymmetry": 0.49, "isotope": "137Ba", "quadrupole_coupling_size_MHz": 7.14, "highest_NQR_line_MHz": 3.71}, "Ga1": {"Vzz_1e21_V_per_m2": -5.76, "asymmetry": 0.0, "Vzz_axis": "along c", "isotope": "69Ga", "quadrupole_coupling_size_MHz": 23.8, "highest_NQR_line_MHz": 11.9}, "Ga2": {"Vzz_1e21_V_per_m2": -2.84, "asymmetry": 0.38, "Vzz_axis": "at right angles to c", "isotope": "69Ga", "quadrupole_coupling_size_MHz": 11.7, "highest_NQR_line_MHz": 6.02}, "Ge1": {"Vzz_1e21_V_per_m2": -11.6, "asymmetry": 0.0, "isotope": "73Ge", "quadrupole_coupling_size_MHz": 54.8, "highest_NQR_line_MHz": 9.13}, "Ge2": {"Vzz_1e21_V_per_m2": -10.9, "asymmetry": 0.0, "isotope": "73Ge", "quadrupole_coupling_size_MHz": 51.9, "highest_NQR_line_MHz": 8.64}, "Ge3": {"Vzz_1e21_V_per_m2": -11.2, "asymmetry": 0.0, "isotope": "73Ge", "quadrupole_coupling_size_MHz": 53.0, "highest_NQR_line_MHz": 8.83}, "Ge4": {"Vzz_1e21_V_per_m2": -5.02, "asymmetry": 0.02, "isotope": "73Ge", "quadrupole_coupling_size_MHz": 23.8, "highest_NQR_line_MHz": 3.96}}}, "structure": {"cell": {"a": 4.848, "c": 9.867}, "sites": [["Ba", "2g", 0, 0.5, 0.2479], ["Ga", "1a", 0, 0, 0], ["Ga", "2g", 0, 0.5, 0.8778], ["Ge", "1b", 0.5, 0.5, 0], ["Ge", "1c", 0.5, 0.5, 0.5], ["Ge", "1d", 0, 0, 0.5], ["Ge", "2g", 0, 0.5, 0.6122]], "relaxed_in": "r²SCAN", "starting_structure": "a calculated one from the Alexandria database"}, "ground_state": {"method": "r²SCAN", "program": "dft", "energy_above_hull_meV_per_atom": 114, "magnetic_order": "none"}, "notes_on_the_results": {"notes": ["By Löwdin's projections, Ga1's p orbital along the axis of Vzz holds 0.76 electrons, and the two across it 0.61 each on average; Ga2's p orbital along the axis of Vzz holds 0.74 electrons, and the two across it 0.66 each on average. These counts move charge from anions to cations, so they compare only between sites with like neighbours, and to about 0.03 electron. In our tests an imbalance of under 0.2 electron followed the gradient poorly.", "At Ba, Ge1, Ge2, Ge3 and Ge4, a coarser mesh of k-points may change the gradient by up to a quarter, or by 0.04 × 10²¹ V/m² where it is small."]}, "run_times": {"this_property": ["r²SCAN single point with electric field gradients (10 atoms, 1,690 k-points): 21 s on 16 vCPUs (AMD EPYC).", "r²SCAN single point with electric field gradients (10 atoms, 784 k-points): 40 s on 4 vCPUs (AMD EPYC).", "r²SCAN single point (10 atoms, 384 k-points): 46 s on 4 vCPUs (Intel Xeon).", "Together these used 11 vCPU-minutes."]}}